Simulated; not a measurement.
{"formula": "MgI2", "space_group": "P-3m1", "property": "lattice thermal conductivity", "of": {"temperature_K": 600}, "method": {"name": "the phonons' Boltzmann equation with three-phonon, four-phonon and isotope scattering, and wave-like tunnelling between branches, on forces from r²SCAN+rVV10", "program": "The DFT code, phono3py 4.13 and FourPhonon 1.3, with our own scripts for the force constants", "known_error": "In our tests near 300 K, some in PBEsol, crystals that were too anharmonic for this method or had imaginary modes came out at 0.3 to 4 times the measured value."}, "notes": ["Wavevectors q are in the reciprocal axes of the conventional cell.", "The values leave out spin–orbit coupling.", "The remaining notes are on the crystal's structure and ground state.", "The gap of a halide in r²SCAN+rVV10 is typically 25 to 35% too narrow, by our tests.", "With spin–orbit coupling a gap in r²SCAN+rVV10 is usually too narrow, so it needn't be nearer the real one than the gap without."], "caution": "Some of these results are doubtful; see the notes after them.", "structure": {"cell": {"a": 4.154, "c": 6.881}, "sites": [["Mg", "1a", 0, 0, 0], ["I", "2d", "1/3", "2/3", 0.2425]], "relaxed_in": "r²SCAN+rVV10", "starting_structure": "a measured one from the Crystallography Open Database"}, "values": {"conductivity_W_per_m_K": null}, "ground_state": {"method": "r²SCAN+rVV10", "program": "dft", "energy_above_hull_meV_per_atom": 0, "magnetic_order": "none"}, "notes_on_the_results": {"notes": ["The conductivity isn't settled, since in displacements as large as thermal motion's at 600 K the cubic forces are 30.4% of the harmonic ones, and we trust force constants of the lattice at rest only up to 30%. The fitted force constants give no imaginary phonon.", "Its phonons' widths are on average 15.0% of their frequencies, counting none as over 100%, where we trust this perturbation theory only up to 8%. The solution itself came to 1.28 W/(m K), as a mean over directions. That and the figures below may be far off, and count as no values. In our tests, crystals that were too anharmonic mostly came out at 0.4 to 0.9 times their measured conductivities, but CuI at 4 times. The force constants were fitted to the forces in 96 randomly displaced supercells, with Born charges found by perturbation theory with r²SCAN.", "By direction, the solution came to 1.73 W/(m K) in the plane of a and b, and 0.36 along c. Across weak bonds the value is the least sure: in three layered crystals, other random supercells moved it by 11 to 24%, and the ratio of the best direction to the worst by up to 37%.", "The heat capacity is 1.20 MJ/(m³ K). In displacements as large as classical thermal motion's, the cubic forces are 30% of the harmonic ones. The strongest bonds set that figure, which says little of a loosely held atom. Over all the modes, most of which carry little heat, the phonons' widths are on average 15.0% of their frequencies. Four-phonon collisions make 18% of the scattering of those that carry the heat.", "Half of the heat is carried by phonons below 45 cm⁻¹, and nine tenths below 82, in a spectrum that reaches 290 and whose widest gap runs from 111 to 169. Half is carried by free paths of over 7.3 nm, in modes that hold 4.9% of the heat capacity. Half is carried by phonons that are faster than 1.7 km/s, and half by those that live longer than 4.4 ps. These medians follow whichever modes still carry the heat, so more scattering can raise them. Those figures are of the mean over directions. In the worst one, half of the heat is carried by modes that hold 0.24% of the heat capacity, and the carriers' velocities have a median component that way of 1.2 km/s, and their lifetimes a median of 12 ps. In the best, those are 3.5%, 1.4 km/s and 4.2 ps.", "By frequency, in steps of 10 cm⁻¹ from zero, the shares of the heat are 6, 14, 12, 11, 15, 16, 9, 5, 5 and 2%, with 4% above 100. By branch, counted from the lowest at each wavevector, the first 6 carry 30, 28, 29, 5, 4 and 0%, and the other 3 together 4%.", "These are the 8 modes with the largest shares of the heat on this mesh of 5,733 wavevectors, each with its number of equivalent wavevectors, its frequency, speed and lifetime, and their joint share: branch 3 at q = (1/21, 0, 0), ×6, 15 cm⁻¹, 3.3 km/s, 31 ps, 2.5%; branch 3 at q = (1/21, 0, 1/13), ×6, 15 cm⁻¹, 3.1 km/s, 33 ps, 1.8%; branch 2 at q = (1/21, 0, 0), ×6, 9 cm⁻¹, 2.0 km/s, 51 ps, 1.4%; branch 2 at q = (0, 1/21, 1/13), ×6, 9 cm⁻¹, 1.8 km/s, 60 ps, 1.2%; branch 3 at q = (0, 0, 1/13), ×2, 8 cm⁻¹, 2.2 km/s, 110 ps, 1.1%; branch 3 at q = (0, 1/21, 1/13), ×6, 16 cm⁻¹, 3.1 km/s, 18 ps, 1.0%; branch 1 at q = (0, 1/21, 1/13), ×6, 9 cm⁻¹, 1.7 km/s, 52 ps, 0.9%; branch 3 at q = (1/21, 1/21, 1/13), ×12, 26 cm⁻¹, 3.1 km/s, 8.2 ps, 0.8%. The modes nearest Γ also stand for the longer waves that the mesh misses, so their shares, and those of the lowest frequencies, depend on the mesh. The four-phonon rates are sampled at random, so the lifetime and share of a mode that is scattered mostly that way can be far off.", "It would be 25% higher without four-phonon scattering, the same with one isotope of each element, and 6% lower by relaxation times, which treat every collision as resisting the flow. Tunnelling between modes gives 8% of it, or 0.10 W/(m K), which is left out of the shares of the heat above. Our own correction for the longest sound waves, which phono3py's mesh samples poorly, gives 5% of the conductivity. In grains of 100 nm, whose walls scatter every phonon, it is 1.11 W/(m K), or 87% as much. That includes 0.10 W/(m K) of tunnelling, which was calculated again with the walls' scattering added to the modes' widths. Of the heat in those grains, tunnelling aside, half is carried below 48 cm⁻¹ and nine tenths below 85, and the lowest three branches carry 85%. With tunnelling, the conductivity within such a grain is 1.53 W/(m K) along a, 1.53 along b and 0.28 along c. Tunnelling isn't calculated again for the mean values without four-phonon scattering and with one isotope of each element, but is held at 0.10 W/(m K).", "By the fitted force constants, the lowest optical mode at Γ is 67 cm⁻¹, moving the atoms mostly perpendicular to c, with 100% of its kinetic energy on I; and the lowest mode of the waves that double the cell, at A, is 19 cm⁻¹, moving the atoms mostly perpendicular to c, with 91% of its kinetic energy on I. Under 40 cm⁻¹ the fit can be off by tens of cm⁻¹, and can hide a weak instability. A mode can be low because its atoms are heavy, so these shares needn't show which atom is held most loosely.", "At 600 K its phonons are strongly damped. Heat then also shifts their frequencies, which is left out, and can change the value by a third or more.", "A separate calculation of its harmonic spectrum, by frozen waves, found no imaginary mode at its own wavevectors."]}, "run_times": {"this_property": ["Drawing of randomly displaced supercells: 1 s on 4 vCPUs (Intel Xeon).", "r²SCAN+rVV10 single point, 76 runs: from 9 s (18 atoms, 6 k-points) to 24 s (30 atoms, 4 k-points) on 4 vCPUs (AMD EPYC), summing to 19 min.", "r²SCAN+rVV10 single point, 24 runs: from 7 s (30 atoms, 6 k-points) to 17 s (27 atoms, 20 k-points) on 16 vCPUs (AMD EPYC), summing to 4.2 min.", "r²SCAN DFPT permittivity and Born charges with their ground state (3 atoms, 144 k-points, further k-points of its own for the field's response): 12 s on 4 vCPUs (AMD EPYC).", "phono3py and FourPhonon, phonon Boltzmann transport with three-phonon scattering and randomly sampled four-phonon processes, after a fit of force constants to given forces (3 atoms, 5,733 three-phonon q-points): 5.8 min on 16 vCPUs (AMD EPYC).", "Together these used 3.9 vCPU-hours."]}}